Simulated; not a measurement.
{"formula": "C12H18BaN8O10", "space_group": "C2", "property": "lattice thermal conductivity", "of": {"temperature_K": 600}, "method": {"name": "the phonons' Boltzmann equation with three-phonon, four-phonon and isotope scattering, and wave-like tunnelling between branches, on forces from r²SCAN+rVV10", "program": "The DFT code, phono3py 4.13 and FourPhonon 1.3, with our own scripts for the force constants", "known_error": "In our tests near 300 K, some in PBEsol, crystals that were too anharmonic for this method or had imaginary modes came out at 0.3 to 4 times the measured value."}, "notes": ["An element's sites are numbered in the order in which the structure lists them.", "Wavevectors q are in the reciprocal axes of the conventional cell.", "The remaining notes are on the crystal's structure and ground state.", "The gap in r²SCAN+rVV10 is typically 20 to 30% too narrow, by our tests."], "caution": "Some of these results are doubtful; see the notes after them.", "structure": {"cell": {"a": 24.65, "b": 4.641, "c": 8.18, "beta": 103.92}, "sites": [["Ba", "2a", 0, 0.0157, 0], ["C", "4c", 0.0459, 0.4013, 0.3202], ["C", "4c", 0.0859, 0.5329, 0.4742], ["C", "4c", 0.1433, 0.579, 0.4379], ["C", "4c", 0.1857, 0.6966, 0.5834], ["C", "4c", 0.2228, 0.9868, 0.7855], ["C", "4c", 0.2387, 0.5977, 0.6521], ["O", "4c", 0.0213, 0.1706, 0.3399], ["O", "4c", 0.0408, 0.5307, 0.1826], ["O", "4c", 0.0831, 0.7609, 0.8668], ["O", "4c", 0.1218, 0.0471, 0.0711], ["O", "4c", 0.1677, 0.6765, 1.0123], ["N", "4c", 0.0897, 0.346, 0.6246], ["N", "4c", 0.1251, 0.8257, 0.9845], ["N", "4c", 0.1764, 0.9416, 0.668], ["N", "4c", 0.2386, 0.2845, 0.2203], ["H", "4c", 0.052, 0.243, 0.6153], ["H", "4c", 0.0683, 0.7403, 0.4991], ["H", "4c", 0.0971, 0.4721, 0.7322], ["H", "4c", 0.1215, 0.1871, 0.6368], ["H", "4c", 0.137, 0.7236, 0.3293], ["H", "4c", 0.1584, 0.3741, 0.3996], ["H", "4c", 0.199, 0.273, 0.1467], ["H", "4c", 0.2302, 0.161, 0.875], ["H", "4c", 0.2385, 0.9171, 0.3795]], "relaxed_in": "r²SCAN+rVV10", "starting_structure": "a measured one from the Crystallography Open Database"}, "values": {"conductivity_W_per_m_K": null}, "ground_state": {"method": "r²SCAN+rVV10", "program": "dft", "energy_above_hull_meV_per_atom": 292, "magnetic_order": "none"}, "notes_on_the_results": {"notes": ["The conductivity isn't settled, since the calculation gives its phonons a mean width of 43.0% of their frequencies, counting none as over 100%, which is too wide for the method, whose limit is 8%. That width may be the method's error, since the crystal has stiff bonds, with phonons up to 3495 cm⁻¹, and where such bonds swing, as in a molecular ion, this method can overstate four-phonon scattering. Without four-phonon scattering, whose calculated rates are unsure once they are so high, the mean width would be 6.6%. The fitted force constants give no imaginary phonon.", "The mesh of phonons is too coarse for it. Much of the heat would pass by tunnelling between modes, which this method overestimates in a crystal of weakly bound layers, chains or molecules. The solution itself came to 3.21 W/(m K), as a mean over directions. That and the figures below may be far off, and count as no values. In our tests, crystals that were too anharmonic mostly came out at 0.4 to 0.9 times their measured conductivities, but CuI at 4 times. The force constants were fitted to the forces in 142 randomly displaced supercells, with Born charges found by perturbation theory with r²SCAN.", "By direction, the solution came to 2.72 W/(m K) along a, 4.14 along b and 2.58 along c, and its principal values are 2.35, 3.14 and 4.14. The lowest lies 33° from c. The lowest isn't settled, since much of it is tunnelling between modes, which this method overestimates across weakly bound layers or chains. The middle principal value, 3.14, may be too high, since 99% of it is tunnelling between modes, which this method overestimates across weakly bound chains or molecules.", "The heat capacity is 2.83 MJ/(m³ K). In displacements as large as classical thermal motion's, the cubic forces are 17% of the harmonic ones. The strongest bonds set that figure, which says little of a loosely held atom. Over all the modes, most of which carry little heat, the phonons' widths are on average 43.0% of their frequencies, and would be 6.6% without four-phonon scattering. Four-phonon collisions make 66% of the scattering of those that carry the heat.", "Half of the heat is carried by phonons below 37 cm⁻¹, and nine tenths below 364, in a spectrum that reaches 3495 and whose widest gap runs from 1684 to 2643. Half is carried by free paths of over 0.40 nm, in modes that hold 0.31% of the heat capacity. Half is carried by phonons that are faster than 1.9 km/s, and half by those that live longer than 0.34 ps. These medians follow whichever modes still carry the heat, so more scattering can raise them.", "By frequency, in steps of 100 cm⁻¹ from zero, the shares of the heat are 71, 10, 7, 4, 0, 1 and 3%, with 5% above 700. By branch, counted from the lowest at each wavevector, the first 6 carry 20, 40, 5, 1, 2 and 0%, and the other 141 together 33%.", "These are the 8 modes with the largest shares of the heat on this mesh of 90 wavevectors, each with its number of equivalent wavevectors, its frequency, speed and lifetime, and their joint share: branch 2 at q = (1/3, 1/5, 0), ×4, 36 cm⁻¹, 2.0 km/s, 0.79 ps, 12.2%; branch 1 at q = (1/3, 0, 0), ×2, 10 cm⁻¹, 2.4 km/s, 3.7 ps, 9.4%; branch 2 at q = (1/3, 0, 0), ×2, 13 cm⁻¹, 2.7 km/s, 2.6 ps, 8.2%; branch 2 at q = (0, 1/5, 0), ×2, 37 cm⁻¹, 1.9 km/s, 0.77 ps, 6.0%; branch 2 at q = (2/3, 1/5, 0), ×4, 39 cm⁻¹, 1.9 km/s, 0.53 ps, 5.8%; branch 3 at q = (1/3, 0, 0), ×2, 25 cm⁻¹, 5.6 km/s, 0.25 ps, 3.4%; branch 2 at q = (2/3, 0, 0), ×2, 24 cm⁻¹, 2.3 km/s, 0.74 ps, 2.2%; branch 1 at q = (1/3, 1/5, 1/3), ×4, 36 cm⁻¹, 1.3 km/s, 0.34 ps, 1.5%. The modes nearest Γ also stand for the longer waves that the mesh misses, so their shares, and those of the lowest frequencies, depend on the mesh. The four-phonon rates are sampled at random, so the lifetime and share of a mode that is scattered mostly that way can be far off.", "It would be 4% higher without four-phonon scattering, the same with one isotope of each element, and the same by relaxation times. Tunnelling between modes gives 99% of it, or 3.2 W/(m K), which is left out of the shares of the heat above. In grains of 100 nm, whose walls scatter every phonon, it is 3.21 W/(m K), or 100% as much. That includes 3.2 W/(m K) of tunnelling, which was calculated again with the walls' scattering added to the modes' widths. Of the heat in those grains, tunnelling aside, half is carried below 37 cm⁻¹ and nine tenths below 365, and the lowest three branches carry 64%. Tunnelling isn't calculated again for the mean values without four-phonon scattering and with one isotope of each element, but is held at 3.2 W/(m K).", "By the fitted force constants, the lowest optical mode at Γ is 47 cm⁻¹, with 66% of its kinetic energy on O (36% on O5 and 23% on O4) and 19% on N (12% on N2); and the lowest mode of the waves that double the cell, at the zone-boundary point q = (1, 0, 0), is 24 cm⁻¹, moving the atoms mostly along c, with 37% of its kinetic energy on Ba, 35% on O, 14% on C and 12% on N. Under 40 cm⁻¹ the fit can be off by tens of cm⁻¹, and can hide a weak instability. A mode can be low because its atoms are heavy, so these shares needn't show which atom is held most loosely.", "At 600 K its phonons are strongly damped. Heat then also shifts their frequencies, which is left out, and can change the value by a third or more. The widths and the four-phonon share may be too high, and the conductivity too low, since the crystal has stiff bonds, with phonons up to 3495 cm⁻¹, and where such bonds swing, as in a molecular ion, this method can overstate four-phonon scattering. Hydrogen's zero-point motion is large, and its effect on the force constants is left out. In our test, r²SCAN gave LiH 1.5 times its measured conductivity, and NaH 3 times a pressed pellet's.", "In its harmonic spectrum, by frozen waves, a mode at Γ or on the zone's boundary is too soft, beside the calculation's noise, to be sure of its frequency or that it's real."]}, "run_times": {"this_property": ["Drawing of randomly displaced supercells: 15 s on 4 vCPUs (Intel Xeon).", "r²SCAN+rVV10 single point, 146 runs: from 7 s (147 atoms, 2 k-points) to 67 s (245 atoms, 6 k-points) on 16 vCPUs (Intel Xeon), summing to 50 min.", "r²SCAN DFPT permittivity and Born charges with their ground state (49 atoms, 25 k-points, further k-points of its own for the field's response): 35 s on 16 vCPUs (Intel Xeon).", "phono3py and FourPhonon, phonon Boltzmann transport with three-phonon scattering and randomly sampled four-phonon processes, after a fit of force constants to given forces (49 atoms, 90 three-phonon q-points): 2.3 h on 16 vCPUs (Intel Xeon).", "Together these used 50 vCPU-hours."]}}